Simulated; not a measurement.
{"material": "Pmmn Ag₃Sn(100) on C2/m Ni₃Sn₄(100)", "family": "joints between two conductors", "design": {"substrate": "Ni3Sn4", "film": "Ag3Sn", "fit": 1}, "method": "One abrupt interface between two stoichiometric slabs in vacuum, at 0 K, with the film strained to the substrate. Indices are on the axes of each space group's standard setting. Each crystal was relaxed beforehand in r²SCAN+rVV10 in VASP. The learned potential PET-MAD ranked its faces and endings, and with D3 chose the arrangement, and but for magnetic metals and some other magnets set the film's thinning and inner displacements and each slab's far face, which DFT holds as they are. r²SCAN+rVV10 in our DFT code (PAW, 480 eV, dipole correction) relaxed up to 6 Å on each side of the interface, and the same atoms of each slab alone, for up to three pairs of endings. The values are those of the pair with the highest work of separation less the cost of its two cuts, which is the potential's less what the bare slabs gain in DFT. That pair's bare substrate is then looked up in a table, made once beforehand, of the slabs that this library's calculations relaxed for the same cut of that face. The lowest in the same cell and on the same k-mesh is taken, unless one on another mesh, or in a smaller cell that tiles this one, is clearly lower. Any with more paired anions is passed over. The table's slab is run as it stands, in this cell and on this k-mesh, and here it's 0.48 J/m² lower than the search's own. So the work of separation, the substrate's bare levels and the contact potential are that slab's. The bare film is the search's own, and may not be its lowest.", "check_against_measurements": {"summary": "The works were compared with published values for 30 pairs. The 6 pairs of solid elements, whose values rest on estimated surface energies, were 0.27 J/m² off (root mean square), but the 24 of a metal on a carbide, nitride or boride, mostly measured as liquid drops and then raised by 28% (the median by which the solid metals' calculated surface energies exceed their liquids' measured surface tensions), were 1.3 J/m² too high on average, and their differences hardly beat predicting none (1.15 against 1.26 J/m²). The work functions of 41 faces, nearly all of elements, were 0.31 eV off, and 0.11 eV too low on average. Works between other compounds, and the distance, are unchecked. About a fifth of the library was added after this comparison: most of its magnets, ordered alloys and semimetals, every crystal of over 24 atoms, and those with Pr, Nd or a noble gas.", "properties": {"work of separation": {"bar": "missed, with an error in a change of 1.18 J/m², against a bar of 0.45 and 1.44 for predicting no change", "least_change_taken_as_resolved": "1.45 J/m²"}, "contact potential": {"bar": "missed, with an error in a change of 0.41 eV, against a bar of 0.30 and 0.82 for predicting no change", "least_change_taken_as_resolved": "0.45 eV"}}}, "warnings": ["Nothing tests how far the two crystals would react in time, or whether this interface could be grown. Other faces, endings or oxygen contents can give very different values."], "caution": "Some of these results are doubtful; see the notes after them.", "substrate": {"formula": "Ni3Sn4", "space_group": "C2/m", "lattice_lengths_A": [12.135, 4.041, 5.201], "face": "(100)", "cells_in_the_ending": 1, "outer_planes_before_relaxing": "Ni, Sn at 0.8 Å, Sn at 2.0 Å, Ni at 2.5 Å", "on_the_relaxed_bare_face": "each element's outermost atom lies at a depth of 0.0 Å for Ni and 0.1 Å for Sn", "bare_work_function_eV": 4.52}, "film": {"formula": "Ag3Sn", "space_group": "Pmmn", "lattice_lengths_A": [4.764, 6.022, 5.165], "face": "(100)", "cells_in_the_ending": 1, "outer_planes_before_relaxing": "Ag₃Sn, Ag₃Sn at 2.4 Å", "on_the_relaxed_bare_face": "each element's outermost atom lies at a depth of 0.0 Å for Sn and 0.1 Å for Ag", "note": "The lattice lengths are the unstrained crystal's, and the bare levels the strained film's.", "bare_work_function_eV": 4.56}, "fit": "2 cells of Ag₃Sn(100) on 3 of Ni₃Sn₄(100), with [001] along [001], in 63.0 Å² and 82 atoms; the film is strained by +0.7% and +0.7% in the plane and −0.5% along its normal", "values": {"work_of_separation_J_per_m2": 1.69, "shortest_distance_across_A": 2.48, "contact_potential_eV": 0.04}, "standard_errors": {}, "definitions": {"work_of_separation_J_per_m2": "The energy to part the interface into two relaxed slabs, with the film still strained.", "shortest_distance_across_A": "The shortest distance between an atom of the substrate and one of the film.", "contact_potential_eV": "The film's work function less the substrate's, on the bare faces that join."}, "search": ["the learned potential PET-MAD, with D3's dispersion, relaxed 48 placings of 3 pairs of endings, and has a work of separation of 2.29 J/m² for this one, against its own bare slabs", "Ni₃Sn₄ ends, before relaxing and in one cell of its face, in Ni, Sn at 0.8 Å, Sn at 2.0 Å, Ni at 2.5 Å", "Ag₃Sn ends, before relaxing and in one cell of its face, in Ag₃Sn, Ag₃Sn at 2.4 Å"], "other_endings": ["with Ni₃Sn₄ ending in Sn, Ni at 0.5 Å, Ni at 1.3 Å, Sn at 1.8 Å, the search's own cells rank 0.46 J/m² behind in the same DFT, and that pair was taken no further", "with Ni₃Sn₄ ending in Sn, Ni at 0.8 Å, Sn at 1.7 Å, Sn at 2.9 Å, the search's own cells rank 0.58 J/m² behind in the same DFT, and that pair was taken no further"], "bonding": "shortest distance across 2.48 Å (Sn–Ni, the film's atom first); contacts within 1.17 times their covalent radii and 0.7 Å of both atoms' shortest: Sn–Ni 4.8 per nm² at 2.48–2.60 Å, Ag–Ni 14.3 per nm² at 2.60–3.04 Å, Ag–Sn 11.1 per nm² at 2.75–3.31 Å, Sn–Sn 1.6 per nm² at 3.17 Å", "structure": {"cell_A": [[0.0, 5.201, 0.0], [-12.122, 0.0, 0.0], [0.0, 0.0, 35.84]], "symbols": "Sn Sn Ni Ni Sn Sn Ni Sn Sn Ni Ni Sn Sn Ni Sn Sn Ni Ni Sn Sn Ni Sn Sn Ni Ni Sn Sn Ni Sn Sn Ni Ni Sn Sn Ni Sn Sn Ni Ni Sn Sn Ni Ag Ag Ag Sn Ag Ag Ag Sn Ag Ag Ag Sn Ag Ag Ag Sn Ag Ag Ag Sn Ag Ag Ag Sn Ag Ag Ag Sn Ag Ag Ag Sn Ag Ag Ag Sn Ag Ag Ag Sn", "substrate_atoms": 42, "positions_from_the_learned_potential_A": [[-6.06, 0.59, 6.84], [-8.09, 3.58, 7.77], [-8.08, 1.03, 8.55], [-6.06, 4.71, 9.29], [-6.06, 2.15, 9.73], [-8.08, 4.99, 10.9], [-6.06, 3.62, 11.78], [-4.03, 2.23, 12.62], [-6.08, 5.15, 13.74], [-6.07, 2.58, 14.31], [-4.03, 1.05, 14.99], [-8.09, 3.66, 15.67], [-6.03, 1.33, 16.62], [-8.05, 0.11, 17.5], [-2.02, 0.59, 6.84], [-4.04, 3.58, 7.77], [-4.04, 1.03, 8.55], [-2.02, 4.71, 9.29], [-2.02, 2.15, 9.73], [-4.04, 4.99, 10.9], [-2.02, 3.62, 11.78], [-12.12, 2.23, 12.63], [-2.01, 5.13, 13.77], [-2.01, 2.57, 14.34], [-12.12, 1.05, 15.05], [-4.07, 3.66, 15.64], [-2.02, 1.4, 16.7], [-4.02, 0.07, 17.49], [-10.1, 0.59, 6.84], [-0.0, 3.58, 7.77], [-0.0, 1.03, 8.55], [-10.1, 4.71, 9.29], [-10.1, 2.15, 9.73], [-0.0, 4.99, 10.9], [-10.1, 3.62, 11.78], [-8.09, 2.23, 12.62], [-10.1, 5.14, 13.77], [-10.11, 2.56, 14.36], [-8.1, 1.06, 15.04], [-12.09, 3.68, 15.66], [-10.16, 1.34, 16.78], [-0.07, 0.02, 17.6], [-4.57, 3.82, 28.75], [-3.03, 1.18, 28.74], [-6.12, 1.18, 28.74], [-7.6, 3.81, 29.0], [-7.6, 2.05, 26.41], [-3.01, 4.62, 26.43], [-6.13, 4.62, 26.42], [-4.57, 2.0, 26.41], [-4.57, 3.8, 24.03], [-3.06, 1.15, 24.03], [-6.09, 1.15, 24.03], [-7.6, 3.78, 24.03], [-7.62, 2.0, 21.68], [-2.91, 4.62, 21.64], [-6.18, 4.62, 21.72], [-4.58, 1.97, 21.74], [-4.66, 3.69, 19.47], [-2.95, 1.38, 19.51], [-6.04, 1.02, 19.35], [-7.42, 3.55, 19.13], [-10.63, 3.82, 28.75], [-9.09, 1.18, 28.74], [-0.06, 1.18, 28.74], [-1.54, 3.81, 29.0], [-1.54, 2.05, 26.41], [-9.07, 4.62, 26.43], [-0.07, 4.62, 26.42], [-10.63, 2.0, 26.41], [-10.63, 3.8, 24.03], [-9.12, 1.15, 24.03], [-0.02, 1.15, 24.03], [-1.54, 3.78, 24.03], [-1.47, 2.05, 21.75], [-9.21, 4.59, 21.59], [-0.05, 4.72, 20.68], [-10.71, 2.07, 21.73], [-10.18, 3.95, 18.63], [-9.26, 1.31, 19.49], [-0.03, 2.06, 19.26], [-2.02, 3.99, 18.59]], "relaxed_positions_A": [[-6.06, 0.59, 6.84], [-8.09, 3.58, 7.77], [-8.08, 1.03, 8.55], [-6.06, 4.71, 9.29], [-6.06, 2.15, 9.73], [-8.08, 4.99, 10.9], [-6.06, 3.62, 11.78], [-4.04, 2.23, 12.63], [-6.08, 5.16, 13.75], [-6.07, 2.59, 14.31], [-4.03, 1.07, 15.02], [-8.07, 3.67, 15.67], [-6.04, 1.37, 16.64], [-8.05, 0.1, 17.52], [-2.02, 0.59, 6.84], [-4.04, 3.58, 7.77], [-4.04, 1.03, 8.55], [-2.02, 4.71, 9.29], [-2.02, 2.15, 9.73], [-4.04, 4.99, 10.9], [-2.02, 3.62, 11.78], [-12.12, 2.22, 12.65], [-2.01, 5.15, 13.78], [-2.02, 2.59, 14.32], [-12.12, 1.08, 15.07], [-4.07, 3.68, 15.64], [-2.02, 1.42, 16.7], [-4.04, 0.09, 17.5], [-10.1, 0.59, 6.84], [-0.0, 3.58, 7.77], [-0.0, 1.03, 8.55], [-10.1, 4.71, 9.29], [-10.1, 2.15, 9.73], [-0.0, 4.99, 10.9], [-10.1, 3.62, 11.78], [-8.09, 2.22, 12.64], [-10.1, 5.15, 13.78], [-10.09, 2.57, 14.35], [-8.1, 1.08, 15.06], [-12.08, 3.69, 15.67], [-10.15, 1.37, 16.79], [-0.09, 0.04, 17.6], [-4.58, 3.8, 28.8], [-3.03, 1.15, 28.78], [-6.12, 1.15, 28.78], [-7.61, 3.79, 29.05], [-7.61, 2.03, 26.45], [-3.01, 4.6, 26.47], [-6.14, 4.6, 26.47], [-4.58, 1.98, 26.45], [-4.57, 3.77, 24.08], [-3.07, 1.13, 24.08], [-6.09, 1.12, 24.08], [-7.61, 3.76, 24.08], [-7.65, 1.97, 21.7], [-2.87, 4.59, 21.64], [-6.2, 4.61, 21.74], [-4.57, 1.94, 21.75], [-4.67, 3.7, 19.48], [-2.94, 1.37, 19.51], [-6.04, 1.04, 19.36], [-7.46, 3.58, 19.22], [-10.64, 3.8, 28.8], [-9.09, 1.15, 28.78], [-0.06, 1.15, 28.78], [-1.55, 3.79, 29.05], [-1.55, 2.03, 26.45], [-9.07, 4.6, 26.47], [-0.08, 4.6, 26.47], [-10.64, 1.98, 26.45], [-10.63, 3.77, 24.08], [-9.13, 1.13, 24.08], [-0.03, 1.12, 24.08], [-1.55, 3.76, 24.08], [-1.49, 1.99, 21.78], [-9.25, 4.58, 21.62], [-0.02, 4.74, 20.59], [-10.75, 2.09, 21.76], [-10.19, 3.9, 18.54], [-9.3, 1.27, 19.51], [-0.05, 2.09, 19.27], [-2.05, 3.98, 18.56]], "largest_force_eV_per_A": 0.022}, "notes_on_the_results": {"warnings": ["Alone, the slab of Ni₃Sn₄ has rearranged, moving an atom of Ni by 2.5 Å. Its bare levels are that slab's, and the work is measured against it.", "The method joins the film to the table's slab again only where under 0.5 J/m² of work is left, so this joined cell is the search's own, and may not be the lowest. A lower one would have a higher work, and could have another line-up and dipole.", "The comparison with measurements had each search's own bare slabs and joined cell, so it doesn't test a work that is found this way."]}, "run_times": ["structure search with the learned potential PET-MAD and D3 (82 atoms): 208 s on 16 vCPUs (AMD EPYC).", "r²SCAN+rVV10 relaxation of a slab in our DFT code, 7 runs (40 to 82 atoms): 40 to 541 s each on 16 vCPUs (AMD EPYC, Intel Xeon).", "r²SCAN+rVV10 single point of a slab in our DFT code, 7 runs (40 to 82 atoms): 41 to 378 s each on 16 vCPUs (AMD EPYC, Intel Xeon).", "r²SCAN+rVV10 single point of the table's slab in our DFT code (42 atoms): 65 s on 16 vCPUs (AMD EPYC)."]}